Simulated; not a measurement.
{"material": "amorphous SiO₂/largely crystalline HfO₂ with an oxide layer of 50% Ge and 50% V, at 3.6×10¹⁴ cations/cm²", "family": "thinner and thicker dipole layers between amorphous silica and largely crystalline hafnia", "design": {"dopant": "V", "codopant": "Ge", "share": 50, "cations": 4}, "added_cations_1e14_per_cm2": {"Ge": 1.81, "V": 1.81}, "method": "Learned potentials made this structure. NEP89 quenched the two films, and PET-MAD relaxed them, and then, with every mass set to 25 u, melted the middle of the stack at 5000 K, held it at 3200 K for 4.5 ps, cooled it to 1400 K in 9 ps and then to 100 K, and relaxed it. r²SCAN at 500 eV (PAW, Γ point, dipole correction) then relaxed it for up to 12 steps, towards 0.12 eV/Å. Atoms tagged 0 stayed where the potentials put them, and those tagged 2 moved as one body. The undoped stacks' and crystalline oxides' values were calculated beforehand in the DFT code, with the same PAW files. A threshold shift is the vacuum step of a blank, which is the same stack with a layer of HfO₂, less this stack's. The blank's layer has as many cations as this one. What HSE06 adds to the blank is taken from a blank with eight. No cell was tested for whether bonds still join the silica to the hafnia.", "check_against_measurements": "At this dose the method failed its check. With La, Al and Y, mean shifts from the blank were 0.165 V off, where predicting no shift gives 0.166, though the three came out in the measured order. From the stack with no layer, which wasn't the check's zero, they were 0.05 V off. The measured values were interpolated or scaled from other doses, and the other elements and quantities are unchecked at this one. No measured shift was compared for Ge. No measured shift was compared for V.", "limits": "There is no silicon channel, gate metal or fixed charge, and the layer was put at the interface by hand. The potentials have no explicit long-range electrostatics. PET-MAD's energies favour large dipoles more than r²SCAN's do, so it probably exaggerates differences between layers. The slab's free faces can set its gap. The melt's height is fixed by an assumed volume for each oxide, which the added thickness mostly repeats.", "note": "This is one small glass. Its step scatters from glass to glass by 0.6 to 1.2 V, depending on the layer, so only the mean of many is a prediction. A state's shares are as the DFT code divides it among the atoms, and another division would give other shares.", "zero_of_the_shifts": "The blank only adds HfO₂ to HfO₂, which should shift nothing, yet its vacuum step lies 0.21 ± 0.05 V from that of the stack with no layer, for an unknown cause. So the zero of these shifts is unsure by about that much, and those from the blank were mostly more negative than the measured ones. This layer's mean shift is negative from the blank and positive from the stack with no layer, so the calculation doesn't show which way it moves a threshold.", "threshold_shift_of_all_cells_V": {"mean": -0.14, "standard_error": 0.072, "cells": 121, "mean_from_the_stack_with_no_layer": 0.063}, "r2SCAN": {"vacuum_step_hafnia_less_silica_eV": -1.392, "slab_gap_eV": 2.004, "highest_filled_state_shares": {"O": 0.95, "Si": 0.0, "Hf": 0.05, "V": 0.0, "Ge": 0.0}, "lowest_empty_state_shares": {"O": 0.25, "Si": 0.02, "Hf": 0.01, "V": 0.72, "Ge": 0.01}, "threshold_shift_V": -0.314, "largest_force_left_eV_per_angstrom": 0.068, "dopants": {"Ge": {"effective_coordination_number": 3.96, "oxygen_bond_angstrom": 1.75, "share_of_its_oxygens_on_Si": 0.57, "share_of_its_oxygens_on_Hf": 0.43}, "V": {"effective_coordination_number": 3.6, "oxygen_bond_angstrom": 1.712, "share_of_its_oxygens_on_Si": 0.33, "share_of_its_oxygens_on_Hf": 0.67}}, "Si_O_Si_bridges": 44, "oxygens_on_one_Si": 8, "O_O_bonds": 0}, "structure_from_the_learned_potentials": {"cell_angstrom": [10.5, 10.5, 28.0], "elements": "O O O O O Si Si O Si Si Si Si O O O O O O Si O O O Si O Si Si O Si Si O O O O O O Si O O O O Si O O O O Si Si Si O O O Si Si Si O O O O O O O Si O O O Si O O Si Si O O Hf Hf O Hf Hf O Hf O O O O O Hf O O O O Hf O O Hf Hf Hf Hf Hf O Hf O O Hf Hf O O O O O O O O Hf O O Hf O Hf O O O O O Hf O O Hf O O O O O Hf O O O O Hf O Hf O O O Hf O V O O O O O O O Ge V O O Ge", "tags": "1110001010101101001111000100110001011100111010110101001111011100011100002121211222111211111221211111222121112222222222212111111221222111211212221111111111111", "positions_angstrom": [[7.682, 0.46, 10.097], [1.166, 7.921, 9.427], [9.529, 8.843, 12.906], [3.056, 2.138, 5.297], [9.836, 2.84, 7.589], [6.588, 8.017, 8.546], [9.347, 8.167, 11.425], [6.633, 6.939, 7.342], [2.738, 8.241, 9.35], [5.746, 5.693, 6.854], [6.353, 3.56, 11.16], [9.728, 3.36, 6.035], [9.62, 9.302, 10.314], [7.847, 1.836, 16.824], [7.892, 8.933, 8.391], [9.595, 1.112, 11.845], [4.562, 0.267, 6.464], [6.863, 2.815, 7.529], [6.755, 6.541, 11.169], [2.777, 3.704, 12.076], [8.027, 5.74, 14.328], [6.091, 7.235, 9.878], [1.737, 2.535, 6.13], [1.404, 1.349, 7.206], [3.181, 6.99, 6.709], [0.705, 6.451, 9.894], [0.522, 5.616, 8.538], [4.098, 9.515, 7.33], [8.342, 9.575, 13.753], [2.065, 0.607, 15.044], [2.936, 9.624, 8.482], [5.341, 8.984, 8.22], [10.031, 4.957, 6.16], [1.574, 1.118, 12.309], [1.696, 6.51, 6.308], [0.464, 1.768, 11.326], [3.144, 8.21, 10.949], [1.339, 7.738, 13.166], [3.284, 7.019, 8.344], [5.412, 4.876, 8.215], [2.594, 0.657, 13.528], [0.608, 1.529, 9.714], [7.05, 4.992, 10.812], [1.871, 3.975, 6.899], [5.33, 3.71, 12.374], [6.883, 3.196, 5.935], [1.382, 4.48, 11.959], [3.956, 3.282, 13.075], [3.531, 8.483, 6.208], [3.808, 4.228, 14.383], [0.426, 2.668, 5.174], [2.815, 8.193, 12.573], [5.512, 3.273, 8.329], [0.095, 1.511, 8.162], [10.003, 6.768, 10.936], [7.828, 7.684, 11.5], [1.705, 5.609, 10.843], [2.319, 6.221, 15.407], [6.562, 4.777, 5.805], [3.133, 9.678, 13.09], [7.485, 2.538, 11.607], [8.691, 10.046, 9.212], [9.449, 0.382, 8.064], [4.343, 6.039, 6.129], [8.344, 2.953, 5.327], [8.021, 1.045, 11.578], [5.566, 2.925, 9.889], [6.067, 6.476, 12.647], [0.892, 5.282, 7.0], [4.426, 1.811, 6.087], [4.299, 2.592, 7.51], [5.72, 2.302, 5.239], [7.45, 1.897, 22.396], [0.423, 2.986, 18.635], [2.198, 0.753, 22.815], [0.484, 8.4, 18.744], [3.95, 1.904, 22.395], [5.608, 9.552, 19.103], [9.27, 0.352, 17.458], [2.194, 6.007, 22.823], [0.447, 3.157, 20.816], [9.198, 8.446, 22.764], [3.998, 6.767, 17.306], [0.349, 1.652, 17.048], [3.97, 2.858, 18.656], [5.702, 0.753, 22.818], [3.912, 1.557, 17.07], [4.018, 4.301, 17.239], [0.433, 9.595, 17.141], [7.511, 3.023, 18.657], [9.216, 9.586, 19.152], [0.445, 5.682, 21.008], [3.945, 7.157, 22.393], [2.132, 0.497, 17.07], [9.198, 9.814, 21.286], [5.738, 5.669, 17.559], [7.457, 8.245, 18.624], [5.758, 4.314, 19.16], [9.128, 5.641, 17.184], [7.429, 9.77, 17.311], [9.195, 6.005, 22.826], [0.447, 1.9, 22.396], [5.699, 9.818, 21.29], [5.822, 1.793, 18.681], [5.697, 6.009, 22.822], [8.797, 0.091, 14.96], [7.393, 2.732, 14.288], [2.236, 4.306, 19.164], [7.45, 0.432, 20.998], [5.697, 3.195, 22.77], [9.198, 3.192, 22.778], [2.197, 9.82, 21.286], [2.194, 8.448, 22.759], [0.446, 8.408, 20.806], [7.448, 7.154, 22.395], [0.446, 0.435, 21.0], [9.197, 4.564, 21.303], [7.457, 3.154, 20.817], [5.694, 8.449, 22.765], [0.818, 5.063, 13.367], [3.948, 8.409, 20.806], [0.489, 4.572, 17.218], [2.358, 5.473, 17.497], [1.957, 7.048, 18.645], [2.149, 1.835, 18.76], [5.497, 0.261, 17.343], [9.394, 7.097, 18.524], [7.452, 8.404, 20.808], [3.946, 5.681, 21.01], [5.926, 0.668, 15.35], [3.951, 0.435, 21.002], [5.697, 4.569, 21.3], [2.199, 3.194, 22.77], [5.771, 7.076, 19.0], [9.185, 4.362, 19.068], [3.782, 7.07, 13.247], [0.446, 7.156, 22.392], [3.861, 9.541, 17.126], [3.912, 8.247, 18.683], [9.196, 0.748, 22.816], [7.388, 6.905, 17.039], [7.449, 5.681, 21.009], [2.194, 4.567, 21.299], [3.949, 3.157, 20.813], [6.816, 6.741, 14.214], [7.345, 8.417, 14.328], [7.464, 0.066, 12.765], [7.452, 4.419, 17.158], [2.215, 9.574, 19.146], [0.318, 3.38, 11.466], [9.178, 1.78, 18.937], [10.173, 6.642, 15.6], [0.845, 6.503, 14.355], [7.436, 1.412, 15.16], [3.837, 1.726, 13.43], [5.452, 6.17, 15.306], [3.865, 5.946, 14.561]]}, "structure_after_r2SCAN": {"cell_angstrom": [10.5, 10.5, 28.0], "elements": "O O O O O Si Si O Si Si Si Si O O O O O O Si O O O Si O Si Si O Si Si O O O O O O Si O O O O Si O O O O Si Si Si O O O Si Si Si O O O O O O O Si O O O Si O O Si Si O O Hf Hf O Hf Hf O Hf O O O O O Hf O O O O Hf O O Hf Hf Hf Hf Hf O Hf O O Hf Hf O O O O O O O O Hf O O Hf O Hf O O O O O Hf O O Hf O O O O O Hf O O O O Hf O Hf O O O Hf O V O O O O O O O Ge V O O Ge", "tags": "1110001010101101001111000100110001011100111010110101001111011100011100002121211222111211111221211111222121112222222222212111111221222111211212221111111111111", "positions_angstrom": [[7.777, 0.404, 10.154], [1.233, 7.904, 9.478], [9.747, 8.973, 12.8], [3.056, 2.138, 5.297], [9.836, 2.84, 7.589], [6.588, 8.017, 8.546], [9.514, 8.245, 11.353], [6.633, 6.939, 7.342], [2.785, 8.244, 9.319], [5.746, 5.693, 6.854], [6.565, 3.662, 11.08], [9.728, 3.36, 6.035], [9.807, 9.323, 10.196], [8.128, 2.154, 16.488], [7.892, 8.933, 8.391], [9.787, 1.107, 11.81], [4.562, 0.267, 6.464], [6.863, 2.815, 7.529], [6.912, 6.692, 11.229], [3.056, 3.747, 11.932], [8.48, 5.902, 14.56], [6.128, 7.288, 9.933], [1.737, 2.535, 6.13], [1.404, 1.349, 7.206], [3.181, 6.99, 6.709], [0.768, 6.428, 9.899], [0.522, 5.616, 8.538], [4.098, 9.515, 7.33], [8.635, 9.762, 13.688], [2.283, 0.654, 14.816], [2.936, 9.624, 8.482], [5.341, 8.984, 8.22], [10.031, 4.957, 6.16], [1.832, 0.955, 12.101], [1.696, 6.51, 6.308], [0.671, 1.716, 11.277], [3.37, 8.28, 10.817], [1.611, 7.816, 12.935], [3.284, 7.019, 8.344], [5.412, 4.876, 8.215], [2.872, 0.592, 13.338], [0.686, 1.554, 9.664], [7.178, 5.142, 10.81], [1.871, 3.975, 6.899], [5.626, 3.704, 12.367], [6.883, 3.196, 5.935], [1.619, 4.46, 11.904], [4.203, 3.243, 12.937], [3.531, 8.483, 6.208], [4.001, 4.155, 14.262], [0.426, 2.668, 5.174], [3.124, 8.18, 12.415], [5.512, 3.273, 8.329], [0.095, 1.511, 8.162], [10.101, 6.775, 10.979], [7.96, 7.911, 11.329], [1.822, 5.572, 10.754], [2.659, 6.333, 15.121], [6.562, 4.777, 5.805], [3.51, 9.612, 13.034], [7.792, 2.676, 11.338], [8.737, 10.012, 9.202], [9.449, 0.382, 8.064], [4.343, 6.039, 6.129], [8.344, 2.953, 5.327], [8.216, 1.158, 11.517], [5.66, 2.99, 9.898], [6.564, 6.627, 12.829], [0.892, 5.282, 7.0], [4.426, 1.811, 6.087], [4.299, 2.592, 7.51], [5.72, 2.302, 5.239], [7.644, 2.196, 22.056], [0.62, 3.247, 18.315], [2.391, 1.053, 22.476], [0.625, 8.634, 18.407], [4.143, 2.203, 22.056], [5.808, 9.845, 18.768], [9.497, 0.623, 17.113], [2.388, 6.306, 22.484], [0.64, 3.456, 20.477], [9.391, 8.746, 22.425], [4.167, 7.032, 17.082], [0.586, 1.9, 16.743], [4.16, 3.124, 18.344], [5.896, 1.052, 22.479], [4.08, 1.817, 16.771], [4.185, 4.573, 16.952], [0.616, 9.835, 16.832], [7.727, 3.286, 18.345], [9.39, 9.851, 18.816], [0.638, 5.982, 20.669], [4.138, 7.456, 22.054], [2.335, 0.707, 16.855], [9.391, 10.114, 20.947], [5.882, 5.901, 17.294], [7.635, 8.546, 18.27], [5.924, 4.562, 18.859], [9.333, 5.862, 16.783], [7.61, 10.061, 16.968], [9.388, 6.304, 22.486], [0.64, 2.199, 22.057], [5.892, 10.117, 20.951], [6.034, 2.076, 18.325], [5.89, 6.308, 22.483], [9.133, 0.309, 14.841], [7.833, 2.992, 13.959], [2.408, 4.575, 18.843], [7.643, 0.731, 20.658], [5.89, 3.495, 22.431], [9.392, 3.491, 22.439], [2.39, 10.12, 20.947], [2.388, 8.748, 22.42], [0.64, 8.708, 20.467], [7.641, 7.453, 22.056], [0.64, 0.734, 20.661], [9.39, 4.863, 20.964], [7.65, 3.454, 20.478], [5.887, 8.749, 22.426], [1.072, 5.112, 13.288], [4.142, 8.708, 20.467], [0.663, 4.808, 16.877], [2.521, 5.754, 17.204], [2.098, 7.316, 18.346], [2.348, 2.101, 18.495], [5.694, 0.561, 16.99], [9.486, 7.385, 18.082], [7.646, 8.703, 20.469], [4.14, 5.981, 20.67], [6.158, 1.099, 15.047], [4.144, 0.734, 20.663], [5.891, 4.869, 20.961], [2.393, 3.494, 22.431], [6.023, 7.357, 18.675], [9.392, 4.645, 18.73], [4.035, 6.896, 12.868], [0.639, 7.455, 22.053], [4.105, 9.795, 16.788], [4.112, 8.546, 18.363], [9.39, 1.048, 22.477], [7.459, 7.21, 16.518], [7.643, 5.98, 20.67], [2.388, 4.867, 20.96], [4.143, 3.456, 20.474], [7.23, 6.917, 14.479], [7.661, 8.612, 14.282], [7.669, 0.313, 12.822], [7.619, 4.71, 16.892], [2.396, 9.86, 18.772], [0.572, 3.309, 11.527], [9.388, 2.051, 18.625], [10.597, 6.991, 15.445], [1.153, 6.628, 14.153], [7.736, 1.68, 14.836], [4.088, 1.672, 13.17], [5.639, 6.179, 15.134], [4.156, 5.876, 14.271]]}, "run_times": ["melt and quench of 2 cells with the learned potential PET-MAD, 64 runs (157 atoms): 1,964 to 4,456 s each on 4 vCPUs (AMD EPYC, Intel Xeon).", "r²SCAN relaxation, 128 runs (157 atoms): 90 to 927 s each on 16 vCPUs (AMD EPYC, Intel Xeon).", "HSE06 single point, 4 runs (157 atoms): 409 to 701 s each on 16 vCPUs (AMD EPYC)."]}